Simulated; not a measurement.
{"formula": "C16H13ClINO", "space_group": "P-1", "property": "Bader charges", "method": {"name": "r²SCAN+rVV10, with Bader's analysis of the density", "program": "our DFT code", "known_error": "In our tests on over 100 crystals, our DFT code's and VASP's mean charges of an element differed by 0.01 e in the median, and by about 0.3 e at most, in perchlorates, where our DFT code's match a calculation with all the electrons."}, "notes": ["Sites are numbered by element in the order of the structure's list, and are given only where an element's atoms differ by 0.05 e or more.", "A Bader charge is not an oxidation state: in a salt it's usually smaller, and in an alloy it also counts how the atoms share the space.", "Our own script averages the atoms' charges, and gives any maximum of the density on a bond between two like atoms of a non-metal or metalloid to those atoms.", "The values leave out spin–orbit coupling.", "The remaining notes are on the crystal's structure and ground state.", "In a crystal of molecules, the gap in r²SCAN+rVV10 was typically 35 to 45% narrower than by G₀W₀ in our tests."], "structure": {"cell": {"a": 8.672, "b": 10.072, "c": 9.941, "alpha": 77.36, "beta": 66, "gamma": 65.69}, "sites": [["C", "2i", -0.0141, 0.3619, 0.446], ["C", "2i", 0.094, 0.829, 0.3104], ["C", "2i", 0.0848, 0.1405, 0.5921], ["C", "2i", 0.122, 0.2342, 0.4675], ["C", "2i", 0.1885, 0.6056, 0.4499], ["C", "2i", 0.1873, 0.5736, 0.9114], ["C", "2i", 0.2319, 0.7013, 0.3294], ["C", "2i", 0.2165, 0.4485, 0.8537], ["C", "2i", 0.2406, 0.5625, 0.0292], ["C", "2i", 0.2621, 0.1637, 0.7621], ["C", "2i", 0.2734, 0.8812, 0.56], ["C", "2i", 0.3011, 0.3098, 0.9113], ["C", "2i", 0.3228, 0.4257, 0.0891], ["C", "2i", 0.3215, 0.0227, 0.7004], ["C", "2i", 0.341, 0.177, 0.8478], ["C", "2i", 0.3539, 0.3001, 0.0303], ["H", "2i", 0.0173, 0.4366, 0.3517], ["H", "2i", 0.1236, 0.6801, 0.8645], ["H", "2i", 0.154, 0.256, 0.7374], ["H", "2i", 0.1494, 0.873, 0.5655], ["H", "2i", 0.178, 0.4576, 0.7605], ["H", "2i", 0.2208, 0.6608, 0.0718], ["H", "2i", 0.2607, 0.2074, 0.3907], ["H", "2i", 0.3697, 0.6747, 0.2516], ["H", "2i", 0.3658, 0.8767, 0.445], ["H", "2i", 0.3672, 0.4157, 0.1796], ["H", "2i", 0.3372, 0.7913, 0.6263], ["H", "2i", 0.4205, 0.1943, 0.0768], ["H", "2i", 0.4465, 0.0796, 0.8709], ["O", "2i", 0.4469, 0.914, 0.7204], ["N", "2i", 0.228, 0.0175, 0.6198], ["I", "2i", 0.1539, 0.9743, 0.1285], ["Cl", "2i", 0.3563, 0.4399, 0.4653]], "relaxed_in": "r²SCAN+rVV10", "starting_structure": "a measured one from the Crystallography Open Database"}, "values": {"mean_charges_e": {"C": 0.1, "H": 0.07, "O": -1.24, "N": -1.29, "I": 0.16, "Cl": -0.23}, "charges_of_unlike_sites_e": {"C1": 0.01, "C2": -0.26, "C3": 0.41, "C4": -0.02, "C5": 0.04, "C6": -0.03, "C7": 0.04, "C8": -0.03, "C9": -0.05, "C10": -0.06, "C11": 0.32, "C12": -0.02, "C13": -0.04, "C14": 1.47, "C15": -0.06, "C16": -0.06, "H1": 0.08, "H2": 0.05, "H3": 0.06, "H4": 0.04, "H5": 0.05, "H6": 0.05, "H7": 0.15, "H8": 0.11, "H9": 0.04, "H10": 0.06, "H11": 0.08, "H12": 0.08, "H13": 0.07}, "mean_basin_volumes_Å3": {"C": 10.6, "H": 6.5, "O": 18.7, "N": 10.7, "I": 45.2, "Cl": 29.3}}, "ground_state": {"method": "r²SCAN+rVV10", "program": "our DFT code", "energy_above_hull_meV_per_atom": 250, "magnetic_order": "none"}, "notes_on_the_results": {"notes": ["The remaining notes are on the crystal's structure and ground state.", "Its volume ends 9% smaller than in the measured structure from which it began. The calculation leaves out thermal and zero-point expansion."]}, "run_times": {"this_property": ["Our DFT code, r²SCAN+rVV10 single point with Bader charges (66 atoms, 80 k-points): 53 s on 16 vCPUs (AMD EPYC)."]}}